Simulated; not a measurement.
{"property": "charge levels of a point defect", "host": "crystalline InGaZnO₄, with Ga and Zn ordered in rows", "formula": "InGaZnO4", "space_group": "P2/m", "defect": "Sn on a site of Ga", "symbol": "Sn_Ga", "method": "The defects' values and the gaps are calculated by DFT, and not measured. The main ones are the hybrid HSE06's, with PBE0's and r²SCAN's beside them where those were obtained. The program is the DFT code, a plane-wave PAW code, at 420 eV, with one mean-value k-point in each supercell. In every functional the cell is held at r²SCAN's lattice, and the host's sites and the distances between them are r²SCAN's. At each charge r²SCAN relaxed many starts in the small cell (sites, bonds made or broken, spins and random moves), and the best of those in the main cell. HSE06 then relaxed the best few at the charges that might be stable, with further starts where a carrier might settle on one atom. PBE0, whose gap is wider, relaxed HSE06's lowest states again. Charged cells have Kumagai and Oba's correction (Phys. Rev. B 89, 195205), by our own code, with the static permittivity. Band edges are the perfect crystal's in the same functional, a hybrid's from a coarse mesh plus r²SCAN's change to a fine one, and they aren't shifted to the measured gap. As a check of the size, r²SCAN's lowest structures were relaxed again in the large cell. There is no spin–orbit coupling, dispersion term or vibrational energy. Each run's spin is collinear and fixed. Open shells with no net spin were tried only on dangling bonds in a covalent crystal, or where some moments had turned over by themselves. Holes on separate anions were mostly tried only with parallel spins, so their net spin is undecided.", "known_error": "Against 60 measured levels of pairs, most of them in Si and none a deep one in an oxide, this method's HSE06 missed by 0.09 eV on average and by at most 0.42, so close levels or spins may be in the wrong order, and 14 of the 60 came out metastable or at or beyond a band's edge. Against 18 measured binding energies HSE06 missed by 0.21 eV on average and by at most 0.74, nearly always binding too strongly. Other functionals' values weren't checked against measurements. Levels in wide-gap oxides and nitrides are probably less sure, since they move with the share of exact exchange. The large cell moved about 95% of r²SCAN's levels and bindings by 0.09 eV or less, though it tends to move a layered host's further. Searching 61 defects again, with three times the random moves, found a lower state in HSE06 for 5 of them, by 0.2 to 0.5 eV, and at 7 of 183 stable charges.", "definitions": "Each charge has the lowest sites, shape and spin that were found for it, so a level may join states on unlike sites. Levels are thermodynamic. Stable charges, structures and unlabelled values are HSE06's. A level at or just beyond an edge is of a localised state, and may lie inside the real gap, above all where HSE06's is too narrow. Another functional's values are for the same charges, from its own valence band, and may lie outside its own gap. They're left out where no such state was obtained in it, or its lowest isn't counted. A state isn't counted if a carrier has over 30% of its weight spread on the far half of the atoms, so shallow, hydrogen-like levels are missing, and such a donor or acceptor shows as charged across the gap. Nor is one in which the host breaks down at an extreme charge, by joining its anions with more holes than the parts bring or by further atoms leaving their sites, though most that have a milder charge's shape do count, as do most pairs with v_O at +2. Such states weren't searched in full. A state's energy is its cell's less the perfect cell's, with its electrons exchanged at the valence band's top and no reservoir for its atoms. Its nearest atoms are in Å from its middle. An atom's moment is the spin in its share of the cell, which can be a neighbour's dangling bond's. A small v is a vacancy.", "notes_with_values_in_HSE06_unless_they_name_another_method": [], "band_gap_eV": {"HSE06": 2.98, "PBE0": 3.68, "r2SCAN": 1.78}, "stable_charges_in_HSE06": [1], "charge_transition_levels": [], "states": [{"method": "HSE06", "charge": 1, "stable_for_fermi_levels_eV": [0.0, 2.98], "net_spin_μB": 0, "structure": "One Sn lies on a 5-fold site of Ga, with 5 O at 1.96 to 2.12 Å.", "energy_eV": {"HSE06": -2245.979}, "of_which_Kumagai_Oba_correction_eV": 0.214, "nearest_atoms": ["Sn 0.00 0.00 0.00", "O 1.68 0.97 -0.26", "O -1.69 1.01 -0.19", "O 0.03 -1.97 -0.19", "O -0.02 -0.01 2.01", "O 0.04 0.02 -2.12"]}], "search": {"charges_tried": [-1, 0, 1], "r2SCAN_relaxations_in_the_small_cell": 169, "r2SCAN_relaxations_in_the_main_cell": 3, "HSE06_relaxations": 1}, "host_crystal": {"lattice": "relaxed in r²SCAN", "primitive_cell_Å": ["6.6339 0.0247 0.0277", "-1.6478 2.8541 0.0000", "1.6985 0.9806 8.6079"], "atoms_Å": ["Ga 1.6543 2.8578 0.0470", "In 1.6927 2.8800 5.5759", "Ga 0.0327 1.9216 2.4968", "O 1.6350 2.8467 2.2002", "O 0.0520 1.9327 0.3436", "O 6.6606 1.9428 4.4664", "O 5.0066 0.9878 6.7130", "Zn 1.6929 0.9774 8.5639", "In 5.0097 2.8923 5.5897", "Zn 3.3403 1.9285 2.5878", "O 5.0529 2.9173 2.3209", "O 3.2680 1.8868 0.2505", "O 3.3670 1.9440 4.5695", "O 1.6662 0.9620 6.5822"], "static_permittivity_in_r2SCAN_xx_yy_zz": [9.2, 9.1, 17.2], "supercells": {"small": {"atoms": 84, "nearest_image_Å": 9.9}, "main": {"atoms": 168, "nearest_image_Å": 13.2, "matrix": [[-2, -3, 1], [0, 3, -1], [-1, -3, -1]], "k_point": [0.147, 0.187, -0.292]}, "large": {"atoms": 336, "nearest_image_Å": 17.3}}}, "run_times": ["search of many r²SCAN relaxations, four at a time, in the small cell, 3 runs (84 atoms): 606 to 1,328 s each on 16 vCPUs (AMD EPYC).", "r²SCAN relaxation, in the main cell, 4 runs: 69 to 121 s each on 8 vCPUs (AMD EPYC).", "HSE06 band edges, in the primitive cell (14 atoms): 20 s on 32 vCPUs (AMD EPYC).", "r²SCAN band edges, in the primitive cell, 2 runs (14 atoms): 8 to 75 s each on 32 vCPUs (AMD EPYC).", "HSE06 relaxation, in the main cell, 2 runs: 7 s each on one H100.", "r²SCAN relaxation, in the large cell: 64 s on 32 vCPUs (AMD EPYC).", "r²SCAN relaxation, in the large cell: 7 s on one H100.", "PBE0 relaxation, in the main cell, 2 runs: 7 s each on one H100.", "PBE0 band edges, in the primitive cell (14 atoms): 19 s on 32 vCPUs (AMD EPYC)."]}